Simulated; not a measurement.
{"formula": "Sr2Zn2O2SeS", "space_group": "P3m1", "property": "point defect", "of": {"defect": "Al on Zn's site", "site": ["Zn", "1c", "2/3", "1/3", 0.7754]}, "method": {"name": "HSE06 supercell at one k-point, with the atoms held where r²SCAN left them after a search in PBEsol, and corrected for its size", "program": "VASP 6.6.1, with our DFT code for the band gap and the permittivities, and pydefect 0.10.1 for the correction"}, "notes": ["Charges from +1 to −1 were calculated, in a supercell of 56 atoms whose images lie 10.5 Å apart. There, at one mean-value k-point, away from Γ, VASP relaxed eleven defect structures with PBEsol, and then, with r²SCAN, the best at each charge that the defect held. A relaxation stops, often at its first step in the second functional, once it is predicted to gain under 4 meV more in the first or 8 meV in the second, and that gain is counted. One that runs out of steps may have up to 50 meV left. The size correction (after Kumagai and Oba) uses a static permittivity of 9.2 to 10.9 by axis. Of two sites it is on the one that is lowest at a charge of +1, by 0.00 eV in PBEsol. Its other charges were started only there, and on another site its levels may differ.", "Only the nearest neighbours are listed, so longer bonds may be left out.", "The remaining notes are on the crystal's structure and ground state.", "The gap in r²SCAN is typically 20 to 30% too narrow, by our tests."], "caution": "Some of these results are doubtful; see the notes after them.", "structure": {"cell": {"a": 3.968, "c": 11.684}, "sites": [["Sr", "1a", 0, 0, 0], ["Sr", "1b", "1/3", "2/3", 0.4887], ["Zn", "1c", "2/3", "1/3", 0.2643], ["Zn", "1c", "2/3", "1/3", 0.7754], ["O", "1c", "2/3", "1/3", 0.4257], ["O", "1c", "2/3", "1/3", 0.9369], ["Se", "1a", 0, 0, 0.6931], ["S", "1b", "1/3", "2/3", 0.1945]], "relaxed_in": "r²SCAN", "starting_structure": "a calculated one from the Open Quantum Materials Database"}, "values": {"host_band_gap_eV": 3.1, "stable_charges": [1, 0], "transition_levels": [{"charges": "+1/0", "above_valence_band_eV": 3.07, "below_conduction_band_eV": 0.03, "kind": "shallow donor"}]}, "ground_state": {"method": "r²SCAN", "program": "our DFT code", "energy_above_hull_meV_per_atom": 3, "magnetic_order": "none"}, "notes_on_the_results": {"notes": ["VASP then ran HSE06 on two of the defect's structures and on the perfect cell, with the atoms held. Those are the states that were stable in r²SCAN or might become so, and the hybrid hasn't tested any other charge. The valence-band top is the perfect cell's highest level, moved by r²SCAN's step from its k-point to the true top, and the gap of 3.1 eV is HSE06's by our DFT code.", "As the Fermi level rises through the gap, the defect's charge goes from +1 to 0. (+1/0) is shallow: no deeper state of its electron was found, and a hydrogen-like model with a calculated band mass of 0.27 free-electron masses binds it by roughly 0.034 eV. No negative state was found to be stable in the gap.", "Counting from the valence-band top, the study from r²SCAN's energies, in the same gap, has (+1/0) shallow, about 0.034 eV from the conduction-band bottom by a hydrogen-like model.", "At a charge of +1, it has 1 O at 1.72 Å and 3 Se at 2.41 Å, where Zn had 1 O at 1.89 Å and 3 Se at 2.48 Å.", "In HSE06 some of the charge is in a band at a charge of 0, so that state is left out.", "At a charge of −1 the extra electrons spread widely from each of the search's usual starting structures that settled in PBEsol, whose conduction band lies too low. So three distorted starting structures were relaxed again at a k-point where that band lies 0.79 eV higher. The lowest structure that kept those electrons localised was relaxed in r²SCAN at the usual k-point, and kept them there too.", "These further numbers aren't settled. A state at a charge of 0 isn't counted, since some of the charge is in a band. If it is counted, then by HSE06's own states, at +1 and 0, (+1/0) lies 0.47 eV inside the conduction band. The energy of so spread an electron depends on the cell. At its one k-point, the perfect crystal's lowest empty level lies 0.75 eV above the conduction-band bottom, and the electron gains up to 0.12 eV by exchange with itself.", "A shallow level's depth isn't the hybrid's own, since the model takes its mass and permittivity from the study in r²SCAN. HSE06 often makes so wide a gap too narrow, by a few tenths of an eV or, in the widest, by over 2 eV, so levels may lie further from one edge or both than is given, and one just inside the true gap may be missed."], "on_the_method": {"known_error": "Twenty donors' levels were 0.13 eV from measured ones on average, but the eight deeper than 0.1 eV were 0.3 off and the worst 1.2."}}, "run_times": {"this_property": ["Our DFT code, r²SCAN single point (8 atoms, 72 k-points): 7 s on 4 vCPUs (AMD EPYC).", "Our DFT code, HSE06 single point (8 atoms, 72 k-points): 36 s on 16 vCPUs (AMD EPYC).", "Our DFT code, r²SCAN single point with band energies (8 atoms, 144 k-points, bands at 4 k-points): 7 s on 4 vCPUs (AMD EPYC).", "Our DFT code, r²SCAN DFPT Γ-point phonons, permittivity and Born charges with their ground state (8 atoms, 144 k-points, further k-points of its own for the field's response): 40 s on 16 vCPUs (AMD EPYC).", "pydefect, finite-size charge corrections, 12 runs: 2 to 3 s each on 4 vCPUs, summing to 25 s.", "Its runs, timed or not, include those on the perfect crystal, and the semilocal search for the defect's structures."]}}